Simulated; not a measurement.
{"material": "amorphous Ge₄₄Sb₁₉Se₃₇", "nominal_atomic_percent": {"Ge": 44.0, "Sb": 19.0, "Se": 37.0}, "how_its_cells_were_made": "A learned potential (a NEP) cooled 6 melts of about 100 atoms (starting temperature 1200 K) at 0.7 K/ps, under 0.3 GPa, and another, PET-MAD, annealed them. VASP, in r²SCAN+rVV10 without spin, then relaxed each glass's atoms and volume at 0 K. The melts were cooled under a load, which was chosen to bring six trial glasses near their measured densities. So fast a quench leaves more disorder than a real glass has, and the composition may really crystallise or unmix.", "cell": "Number 4 of 6. One cell's values scatter about the glass's.", "atoms_in_the_cell": {"Ge": 45, "Sb": 20, "Se": 38}, "structure": {"method": "A learned potential's quench, last relaxed in r²SCAN+rVV10 by our DFT code.", "cubic_cell_side_angstrom": 14.074, "positions_angstrom": {"Ge": [[6.4, 8.52, 3.94], [10.41, 5.8, 9.33], [13.32, 7.55, 6.57], [13.91, 1.11, 4.02], [13.75, 11.96, 8.78], [9.9, 10.74, 12.69], [12.77, 5.17, 6.19], [1.87, 9.39, 9.44], [12.59, 6.37, 10.35], [9.33, 12.74, 1.45], [13.04, 3.88, 13.28], [3.93, 8.03, 10.09], [10.93, 0.51, 6.83], [9.85, 1.91, 5.09], [13.99, 11.1, 4.9], [3.49, 12.19, 6.73], [2.12, 5.0, 10.5], [8.05, 11.81, 11.33], [6.25, 6.07, 4.1], [5.25, 3.26, 6.84], [8.42, 13.4, 9.37], [2.81, 13.1, 9.67], [0.62, 3.96, 7.24], [4.17, 5.64, 2.87], [5.15, 1.43, 10.51], [11.87, 7.6, 12.34], [4.21, 12.17, 0.62], [11.12, 0.81, 12.21], [2.06, 5.47, 4.15], [0.32, 4.85, 2.54], [7.9, 0.87, 4.01], [12.58, 11.74, 2.88], [6.89, 7.45, 8.44], [13.81, 4.23, 10.91], [12.18, 6.01, 0.13], [12.2, 4.81, 3.75], [9.97, 7.56, 5.02], [13.06, 8.21, 2.91], [11.3, 2.12, 8.64], [6.45, 5.74, 10.44], [13.79, 8.05, 8.97], [10.95, 4.28, 7.55], [10.49, 5.64, 2.04], [6.75, 9.81, 7.01], [1.5, 12.95, 1.78]], "Sb": [[4.98, 11.72, 9.03], [4.68, 13.6, 4.56], [4.6, 3.92, 9.65], [9.12, 7.8, 12.21], [4.28, 3.28, 1.62], [5.42, 5.96, 12.99], [8.85, 4.99, 11.31], [5.52, 12.46, 12.18], [7.18, 9.33, 10.57], [1.74, 7.72, 5.61], [0.78, 2.83, 0.83], [13.85, 1.99, 9.41], [5.76, 9.13, 1.41], [12.71, 10.1, 12.17], [8.83, 4.19, 6.02], [6.09, 0.18, 8.23], [6.72, 3.65, 0.19], [9.33, 1.65, 10.4], [7.61, 7.03, 0.5], [8.01, 4.39, 2.78]], "Se": [[10.92, 12.9, 13.71], [12.65, 10.06, 1.21], [1.79, 5.94, 8.27], [5.64, 5.73, 6.41], [13.02, 13.88, 5.95], [2.71, 4.07, 13.72], [13.31, 13.8, 1.74], [13.32, 0.29, 11.55], [8.42, 10.72, 0.69], [11.56, 2.41, 3.45], [5.22, 11.8, 2.8], [4.86, 9.41, 5.56], [6.11, 2.46, 4.1], [2.24, 0.04, 7.6], [1.25, 11.44, 10.76], [11.0, 2.68, 13.7], [2.05, 10.99, 0.58], [7.19, 13.1, 5.32], [2.2, 3.45, 5.44], [1.69, 12.93, 4.16], [9.95, 12.57, 7.71], [9.35, 7.7, 8.31], [2.4, 7.0, 11.74], [0.22, 6.77, 1.03], [8.34, 9.5, 5.0], [6.45, 0.86, 12.47], [7.57, 2.98, 7.94], [11.83, 9.2, 5.69], [7.95, 0.56, 1.62], [12.21, 9.99, 9.51], [3.7, 7.54, 1.47], [1.22, 9.31, 3.59], [2.94, 0.8, 11.23], [3.15, 0.27, 0.89], [4.98, 9.34, 11.97], [1.47, 10.56, 7.3], [10.05, 7.94, 2.54], [10.38, 12.44, 3.54]]}}, "density": {"method": "The volume that VASP's r²SCAN+rVV10 gave after the learned potential's quench.", "known_error": "It was about 4% under the measured density in 32 chalcogenide glasses and films.", "g_per_cm3": 5.18}, "thermal_conductivity": {"method": "Calculated by the harmonic theory of Allen and Feldman, in r²SCAN+rVV10 without spin, by our plane-wave PAW DFT code. That relaxed the cell's atoms again at its volume, to 0.003 eV/Å, and found its force constants by perturbation theory, at 300 eV and Γ. They were interpolated to 4×4×4 wavevectors. The long-ranged forces of the Born charges are left out in this cell, where the filled and empty levels at that k-point, which may be a defect's, lie within 0.5 eV, and the levels there are smeared by 0.05 eV. A mode's diffusivity sums its couplings to the others by the heat flux, and we gave that sum's delta function a Gaussian's standard deviation of 0.41 meV, which is four spacings of the lower half of the modes. The modes have Bose–Einstein statistics, and the structure is frozen at every temperature. Anharmonicity, the long free paths of sound waves, any electrons' heat and a film's interfaces are left out.", "known_error": "It usually reads low, and it failed its check on changes. For about 35 chalcogenide glasses and films at room temperature, it gave a median of about 0.75 of the measured value, and 0.6 to 1.15 for eight in ten. Most bulk selenides read about 0.7, as did Ge₂Sb₂Te₅, the best-measured film, while one laboratory's films and two Te-rich glasses mostly read high. It followed the changes among bulk Ge–Ga–Se glasses, but among like tellurides it did worse than assuming none. Other temperatures are unchecked, and many such glasses soften or crystallise below 600 K.", "at_300_k_w_per_m_k": 0.197, "along_x_y_and_z_at_300_k_w_per_m_k": [0.205, 0.183, 0.203], "by_temperature_w_per_m_k": {"100 K": 0.178, "150 K": 0.189, "200 K": 0.193, "250 K": 0.196, "300 K": 0.197, "400 K": 0.198, "500 K": 0.199, "600 K": 0.199}}, "run_times": ["r²SCAN+rVV10 relaxation, perturbation theory and Allen–Feldman sums in our DFT code (103 atoms): 948 s on 16 vCPUs (AMD EPYC)."]}